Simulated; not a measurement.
{"material": "amorphous As₅₀Sn₁₅Sb₅Se₃₀", "nominal_atomic_percent": {"As": 50.0, "Sb": 5.0, "Se": 30.0, "Sn": 15.0}, "how_its_cells_were_made": "A learned potential (a NEP) cooled 6 melts of about 100 atoms (starting temperature 1200 K) at 0.7 K/ps, under 0.3 GPa, and another, PET-MAD, annealed them. VASP, in r²SCAN+rVV10 without spin, then relaxed each glass's atoms and volume at 0 K. The melts were cooled under a load, which was chosen to bring six trial glasses near their measured densities. So fast a quench leaves more disorder than a real glass has, and the composition may really crystallise or unmix.", "cells": 6, "density": {"method": "The volume that VASP's r²SCAN+rVV10 gave after the learned potential's quench.", "known_error": "It was about 4% under the measured density in 32 chalcogenide glasses and films.", "g_per_cm3": 5.18}, "thermal_conductivity": {"method": "Calculated by the harmonic theory of Allen and Feldman, in r²SCAN+rVV10 without spin, by our plane-wave PAW DFT code. That relaxed each cell's atoms again at its volume, to 0.003 eV/Å, and found its force constants by perturbation theory, at 300 eV and Γ. They were interpolated to 4×4×4 wavevectors, with the long-ranged forces of the Born charges. Those forces are left out in cells 1, 3, 5 and 6, and the levels there are smeared by 0.05 eV. A mode's diffusivity sums its couplings to the others by the heat flux, and we gave that sum's delta function a Gaussian's standard deviation of 0.38 to 0.41 meV, which is four spacings of the lower half of the modes. The modes have Bose–Einstein statistics, and the structure is frozen at every temperature. Anharmonicity, the long free paths of sound waves, any electrons' heat and a film's interfaces are left out.", "known_error": "It usually reads low, and it failed its check on changes. For about 35 chalcogenide glasses and films at room temperature, it gave a median of about 0.75 of the measured value, and 0.6 to 1.15 for eight in ten. Most bulk selenides read about 0.7, as did Ge₂Sb₂Te₅, the best-measured film, while one laboratory's films and two Te-rich glasses mostly read high. It followed the changes among bulk Ge–Ga–Se glasses, but among like tellurides it did worse than assuming none. Other temperatures are unchecked, and many such glasses soften or crystallise below 600 K.", "numerical_tests": "In tests on about ten chalcogenide cells, another k-point moved the value at 300 K by up to 4%, and the recommended 500 eV by about 1% at most. Leaving out the Born charges' forces lowered it by 2 to 6%. VASP's force constants, with our own sum, gave 7% more in one cell. Twice the atoms moved GeSe₂'s by −1 ± 3%.", "cautions": ["Some of these results are doubtful; see the notes after them."], "at_300_k_w_per_m_k": 0.175, "its_standard_error_over_the_cells": 0.004, "by_cell_at_300_k_w_per_m_k": {"1": 0.167, "2": 0.191, "3": 0.162, "4": 0.174, "5": 0.18, "6": 0.176}, "thermal_diffusivity_at_300_k_mm2_per_s": 0.12, "by_temperature_w_per_m_k": {"100 K": 0.159, "150 K": 0.168, "200 K": 0.172, "250 K": 0.174, "300 K": 0.175, "400 K": 0.176, "500 K": 0.177, "600 K": 0.177}, "notes_on_the_results": {"cautions": ["In cells 1 and 4, some interpolated modes away from Γ are imaginary, and are left out.", "Cell 3: Its response to a field was very uneven, or off by over 10% by the program's estimate, so it was run again without the field.", "Cell 6: Its response to a field was very uneven, or off by over 10% by the program's estimate, so it was run again without the field."]}}, "minimum_thermal_conductivity": {"method": "Cahill and Pohl's formula, for comparison, with the speeds of sound from Voigt's averages of VASP's r²SCAN+rVV10 elastic constants. For those a learned potential proposed how the ions follow a strain.", "known_error": "It reads high. For about 35 chalcogenides, the value at 300 K was a median 1.3 times the measured one, and 1.1 to 2.1 for eight in ten. Such cells' Young's moduli average about 14% under the measured ones, so the speeds are probably a little low.", "longitudinal_and_transverse_speeds_km_per_s": [2.62, 1.4], "at_300_k_w_per_m_k": 0.33, "at_high_temperature_w_per_m_k": 0.33}, "thermodynamics": {"method": "Our harmonic sums over the same r²SCAN+rVV10 modes of our DFT code, at constant volume.", "known_error": "They weren't checked against measurements. They leave out anharmonicity, expansion, the glass transition and the configurational entropy.", "heat_capacity_j_per_g_k": {"100 K": 0.213, "150 K": 0.25, "200 K": 0.267, "250 K": 0.276, "300 K": 0.281, "400 K": 0.286, "500 K": 0.289, "600 K": 0.29}, "vibrational_entropy_at_300_k_j_per_k_and_mole_of_atoms": 41.9, "zero_point_energy_mev_per_atom": 24.7}, "vibrations": {"method": "Our sums over the same harmonic r²SCAN+rVV10 modes and Allen–Feldman diffusivities of our DFT code, with the cells pooled. A participation ratio is 1 where all atoms share a mode's energy equally.", "known_error": "They weren't checked against measurements. In four cells of various glasses, VASP's wavenumbers agreed within about 5 cm⁻¹ (root mean square). So small a cell describes the lowest band poorly, and overstates a localised mode's participation ratio.", "columns": ["per cent of the modes", "their mean diffusivity in mm²/s", "per cent of the conductivity at 300 K", "their mean participation ratio at Γ", "per cent of the infrared intensity at Γ, by the Born charges of cells 2 and 4"], "by_wavenumber_per_cm": {"0 to 20": [1.8, 0.595, 9.0, 0.33, 0.3], "20 to 40": [7.8, 0.324, 21.9, 0.44, 2.9], "40 to 60": [11.5, 0.231, 22.9, 0.46, 4.8], "60 to 80": [11.2, 0.174, 16.6, 0.46, 6.3], "80 to 100": [9.9, 0.131, 11.1, 0.43, 9.0], "100 to 120": [8.1, 0.093, 6.3, 0.35, 9.5], "120 to 140": [6.3, 0.061, 3.2, 0.25, 11.0], "140 to 160": [5.5, 0.044, 2.0, 0.18, 10.4], "160 to 180": [5.1, 0.031, 1.3, 0.13, 12.6], "180 to 200": [5.8, 0.022, 1.0, 0.12, 8.1], "200 to 220": [8.9, 0.026, 1.8, 0.18, 10.9], "220 to 240": [9.1, 0.023, 1.6, 0.18, 6.4], "240 to 260": [7.6, 0.018, 1.1, 0.13, 6.2], "260 to 280": [1.3, 0.005, 0.1, 0.04, 1.4], "280 to 300": [0.2, 0.0, 0.0, 0.02, 0.2]}}, "run_times": ["r²SCAN+rVV10 relaxation, perturbation theory and Allen–Feldman sums in our DFT code, 4 runs (98 to 102 atoms): 849 to 992 s each on 16 vCPUs (AMD EPYC).", "r²SCAN+rVV10 relaxation, perturbation theory with a field and Allen–Feldman sums in our DFT code, 4 runs (98 to 102 atoms): 966 to 1,141 s each on 16 vCPUs (AMD EPYC, Intel Xeon)."]}